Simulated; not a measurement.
{"material": "amorphous SiO₂/largely crystalline HfO₂ with an oxide layer of 50% Nb and 50% Y", "family": "dipole layers between amorphous silica and largely crystalline hafnia", "design": {"dopant": "Nb", "codopant": "Y", "share": 50}, "added_cations_1e14_per_cm2": {"Nb": 3.63, "Y": 3.63}, "method": "Learned potentials made this structure. NEP89 quenched the two films, and PET-MAD relaxed them, and then, with every mass set to 25 u, melted the middle of the stack at 5000 K, held it at 3200 K for 4.5 ps, cooled it to 1400 K in 9 ps and then to 100 K, and relaxed it. r²SCAN at 500 eV (PAW, Γ point, dipole correction) then relaxed it for up to 12 steps, towards 0.12 eV/Å. Atoms tagged 0 stayed where the potentials put them, and those tagged 2 moved as one body. The undoped stacks' and crystalline oxides' values were calculated beforehand in the DFT code, with the same PAW files. A threshold shift is the vacuum step of a blank, which is the same stack with a layer of HfO₂, less this stack's.", "check_against_measurements": "This method missed its check: for six elements, differences between mean shifts were 0.32 V off, where 0.25 was allowed and predicting no change gives 0.44. That supports a large change's direction, and not its size. The other quantities are unchecked. No measured shift was compared for Nb. Measured with Y alone, in other stacks: −0.14 V for 0.1 nm of its oxide, and −0.22 V for 0.7 nm (Zheng et al., IEEE Transactions on Electron Devices, 2022).", "limits": "There is no silicon channel, gate metal or fixed charge, and the layer was put at the interface by hand. The potentials have no explicit long-range electrostatics. PET-MAD's energies favour large dipoles more than r²SCAN's do, so it probably exaggerates differences between layers. The slab's free faces can set its gap. The melt's height is fixed by an assumed volume for each oxide, which the added thickness mostly repeats.", "note": "This is one small glass. Its step scatters from glass to glass by 0.6 to 1.2 V, depending on the layer, so only the mean of many is a prediction. A state's shares are as the DFT code divides it among the atoms, and another division would give other shares.", "zero_of_the_shifts": "The blank only adds HfO₂ to HfO₂, which should shift nothing, yet its vacuum step lies 0.26 ± 0.05 V from that of the stack with no layer, for an unknown cause. So the zero of these shifts is unsure by about that much, and those from the blank were mostly more negative than the measured ones. This layer's mean shift is negative from the blank and positive from the stack with no layer, so the calculation doesn't show which way it moves a threshold.", "threshold_shift_of_all_cells_V": {"mean": -0.158, "standard_error": 0.061, "cells": 126, "mean_from_the_stack_with_no_layer": 0.104}, "r2SCAN": {"vacuum_step_hafnia_less_silica_eV": -1.323, "slab_gap_eV": 4.015, "highest_filled_state_shares": {"Si": 0.02, "O": 0.94, "Hf": 0.02, "Nb": 0.01, "Y": 0.02}, "lowest_empty_state_shares": {"Si": 0.01, "O": 0.33, "Hf": 0.02, "Nb": 0.62, "Y": 0.03}, "threshold_shift_V": -0.217, "largest_force_left_eV_per_angstrom": 0.086, "dopants": {"Nb": {"effective_coordination_number": 4.32, "oxygen_bond_angstrom": 1.906, "share_of_its_oxygens_on_Si": 0.21, "share_of_its_oxygens_on_Hf": 0.47}, "Y": {"effective_coordination_number": 5.43, "oxygen_bond_angstrom": 2.254, "share_of_its_oxygens_on_Si": 0.19, "share_of_its_oxygens_on_Hf": 0.57}}, "Si_O_Si_bridges": 43, "oxygens_on_one_Si": 10, "O_O_bonds": 0}, "structure_from_the_learned_potentials": {"cell_angstrom": [10.5, 10.5, 30.0], "elements": "Si O Si O O O O Si Si Si O Si Si O O O O O Si O O O Si Si O O Si O O Si Si O Si O O O O O Si O O Si O O O O O Si Si O O O O Si Si O O O O O O Si Si O O O O Si O Si O O O Hf Hf O Hf Hf O Hf Hf O O O O O O O O O Hf Hf Hf O O O O O O O Hf Hf Hf Hf O O O O Hf O O O Hf O O Hf O O O O O Hf O O O O O Hf O O O O Hf O Hf Hf Hf Hf O O O O O Hf O Nb O Y O O O O Y Nb O O Nb Nb Y O O O Y O O O O O", "tags": "111110010000110110011101010101100001001110000101001011000001110010111011222111211211211111222111121211121212111112122212112122121112111112111221111111111111111111111111", "positions_angstrom": [[6.372, 6.915, 9.81], [0.295, 0.717, 12.567], [0.967, 3.675, 10.623], [3.984, 3.567, 13.248], [7.068, 0.336, 9.607], [4.228, 0.771, 6.12], [3.615, 0.023, 8.474], [10.173, 6.246, 10.241], [8.544, 1.323, 6.236], [1.654, 8.799, 6.74], [7.317, 7.693, 6.217], [6.32, 3.353, 6.272], [7.752, 5.306, 11.794], [6.98, 2.773, 10.356], [10.498, 6.438, 8.661], [6.418, 5.799, 11.0], [0.77, 5.241, 10.896], [3.289, 8.769, 6.571], [4.272, 9.977, 7.089], [6.673, 8.328, 10.597], [3.778, 0.048, 13.843], [7.088, 6.826, 16.88], [1.027, 1.058, 5.951], [5.785, 3.083, 9.243], [3.034, 5.487, 8.137], [4.847, 1.916, 9.972], [7.544, 6.204, 6.859], [8.827, 5.388, 10.549], [8.376, 9.32, 8.1], [3.208, 4.439, 12.13], [6.245, 1.282, 10.607], [3.107, 3.1, 7.246], [0.102, 6.146, 7.081], [7.594, 2.522, 5.687], [7.888, 10.376, 5.82], [10.303, 2.573, 10.798], [9.104, 5.886, 6.552], [1.35, 9.315, 8.282], [4.355, 9.095, 14.126], [9.621, 0.101, 10.18], [10.214, 7.624, 11.08], [2.081, 4.222, 7.781], [1.308, 1.248, 7.556], [0.946, 4.78, 6.774], [2.177, 1.953, 5.173], [2.049, 3.28, 11.803], [8.712, 1.345, 7.88], [6.607, 9.229, 11.996], [7.343, 9.203, 6.82], [6.665, 4.953, 6.279], [6.071, 0.306, 11.867], [1.139, 9.95, 5.693], [8.124, 9.318, 12.556], [4.131, 5.533, 9.304], [8.544, 0.18, 9.004], [5.803, 9.532, 7.212], [6.145, 2.661, 7.75], [0.892, 7.412, 6.431], [7.179, 6.339, 8.438], [7.565, 4.067, 12.767], [1.462, 3.56, 9.107], [0.198, 1.005, 10.954], [2.012, 0.276, 8.668], [4.918, 3.121, 5.435], [3.674, 4.805, 10.656], [10.025, 1.533, 5.591], [1.629, 0.712, 10.196], [2.294, 6.679, 13.965], [5.329, 4.556, 8.905], [3.613, 2.255, 5.946], [4.782, 7.002, 9.402], [3.109, 8.037, 14.112], [2.071, 9.707, 22.978], [9.077, 8.036, 24.109], [0.338, 5.599, 22.5], [0.329, 6.413, 20.533], [9.083, 2.717, 21.882], [9.517, 7.896, 12.905], [9.086, 4.61, 23.006], [3.732, 5.551, 18.797], [5.562, 7.954, 20.412], [7.328, 6.791, 24.236], [3.908, 9.063, 20.663], [7.367, 1.117, 21.68], [5.575, 1.644, 23.683], [9.1, 9.898, 19.269], [4.003, 1.546, 17.909], [0.19, 1.458, 17.949], [2.066, 9.887, 19.176], [5.604, 1.759, 19.905], [3.818, 0.308, 23.516], [7.319, 0.308, 23.527], [5.574, 8.044, 24.102], [2.116, 1.821, 19.908], [3.836, 3.691, 21.426], [9.661, 9.131, 14.703], [0.43, 6.575, 16.888], [3.83, 9.23, 24.819], [7.257, 6.363, 20.507], [9.078, 1.64, 23.699], [0.355, 0.423, 19.727], [9.062, 2.701, 17.887], [3.755, 0.515, 19.68], [3.838, 5.602, 22.499], [3.913, 6.36, 20.634], [2.077, 1.644, 23.681], [8.926, 1.657, 15.449], [2.066, 7.137, 22.302], [7.375, 5.572, 18.56], [3.83, 1.141, 21.68], [0.187, 3.952, 16.957], [9.027, 7.105, 18.648], [2.082, 2.71, 21.857], [5.588, 4.616, 22.996], [9.138, 4.504, 18.962], [0.317, 0.306, 23.526], [5.568, 7.136, 22.296], [3.827, 6.789, 24.239], [0.307, 3.73, 14.148], [0.323, 9.226, 24.827], [7.322, 1.558, 17.952], [7.374, 0.441, 19.713], [7.317, 9.229, 24.827], [0.347, 9.006, 20.774], [2.087, 4.614, 22.997], [0.328, 6.785, 24.245], [7.33, 3.679, 21.481], [7.343, 5.6, 22.498], [0.334, 3.693, 21.459], [9.012, 1.94, 19.871], [7.467, 3.993, 17.151], [5.576, 9.709, 22.967], [5.663, 2.772, 17.841], [7.254, 9.017, 20.701], [0.401, 5.622, 18.623], [9.081, 8.06, 20.411], [5.58, 2.701, 21.862], [2.074, 8.039, 24.107], [3.976, 4.273, 17.196], [5.676, 9.687, 18.764], [0.293, 1.15, 21.677], [9.08, 7.133, 22.301], [9.071, 9.703, 22.981], [2.102, 8.072, 20.377], [2.272, 6.989, 18.718], [4.174, 4.115, 15.257], [5.303, 7.105, 18.555], [2.057, 2.601, 17.557], [5.594, 2.945, 15.671], [0.665, 6.86, 13.897], [4.98, 8.901, 15.672], [1.036, 0.726, 15.168], [7.275, 4.466, 14.854], [0.34, 5.048, 15.323], [2.817, 5.896, 12.667], [2.031, 4.433, 18.932], [9.931, 0.53, 14.47], [6.051, 8.532, 17.164], [9.135, 7.712, 16.468], [5.338, 5.468, 14.79], [9.072, 5.74, 15.264], [5.531, 8.633, 13.074], [2.451, 1.679, 13.643], [8.193, 6.526, 12.832], [2.684, 2.801, 15.434], [5.671, 4.457, 19.035], [7.595, 9.348, 16.824], [2.411, 5.56, 15.17]]}, "structure_after_r2SCAN": {"cell_angstrom": [10.5, 10.5, 30.0], "elements": "Si O Si O O O O Si Si Si O Si Si O O O O O Si O O O Si Si O O Si O O Si Si O Si O O O O O Si O O Si O O O O O Si Si O O O O Si Si O O O O O O Si Si O O O O Si O Si O O O Hf Hf O Hf Hf O Hf Hf O O O O O O O O O Hf Hf Hf O O O O O O O Hf Hf Hf Hf O O O O Hf O O O Hf O O Hf O O O O O Hf O O O O O Hf O O O O Hf O Hf Hf Hf Hf O O O O O Hf O Nb O Y O O O O Y Nb O O Nb Nb Y O O O Y O O O O O", "tags": "111110010000110110011101010101100001001110000101001011000001110010111011222111211211211111222111121211121212111112122212112122121112111112111221111111111111111111111111", "positions_angstrom": [[6.405, 6.933, 9.816], [0.326, 0.707, 12.562], [1.008, 3.696, 10.633], [4.091, 3.648, 13.192], [7.058, 0.34, 9.577], [4.228, 0.771, 6.12], [3.615, 0.023, 8.474], [10.229, 6.279, 10.243], [8.544, 1.323, 6.236], [1.654, 8.799, 6.74], [7.317, 7.693, 6.217], [6.32, 3.353, 6.272], [7.831, 5.366, 11.8], [7.021, 2.785, 10.337], [10.498, 6.438, 8.661], [6.473, 5.845, 11.036], [0.808, 5.262, 10.906], [3.289, 8.769, 6.571], [4.272, 9.977, 7.089], [6.731, 8.356, 10.571], [3.92, 0.097, 13.833], [7.371, 6.832, 16.816], [1.027, 1.058, 5.951], [5.812, 3.103, 9.244], [3.034, 5.487, 8.137], [4.872, 1.943, 9.987], [7.544, 6.204, 6.859], [8.866, 5.458, 10.534], [8.376, 9.32, 8.1], [3.272, 4.501, 12.093], [6.28, 1.302, 10.595], [3.107, 3.1, 7.246], [0.102, 6.146, 7.081], [7.594, 2.522, 5.687], [7.888, 10.376, 5.82], [10.344, 2.6, 10.844], [9.104, 5.886, 6.552], [1.35, 9.315, 8.282], [4.499, 9.145, 14.122], [9.614, 0.141, 10.188], [10.311, 7.665, 11.064], [2.081, 4.222, 7.781], [1.308, 1.248, 7.556], [0.946, 4.78, 6.774], [2.177, 1.953, 5.173], [2.128, 3.318, 11.782], [8.712, 1.345, 7.88], [6.692, 9.256, 11.969], [7.343, 9.203, 6.82], [6.665, 4.953, 6.279], [6.175, 0.344, 11.874], [1.139, 9.95, 5.693], [8.21, 9.33, 12.519], [4.164, 5.557, 9.269], [8.544, 0.18, 9.004], [5.803, 9.532, 7.212], [6.145, 2.661, 7.75], [0.892, 7.412, 6.431], [7.179, 6.339, 8.438], [7.717, 4.102, 12.746], [1.456, 3.564, 9.105], [0.212, 1.026, 10.96], [2.012, 0.276, 8.668], [4.918, 3.121, 5.435], [3.706, 4.82, 10.607], [10.025, 1.533, 5.591], [1.634, 0.719, 10.194], [2.448, 6.735, 13.931], [5.371, 4.58, 8.899], [3.613, 2.255, 5.946], [4.815, 7.02, 9.401], [3.254, 8.087, 14.135], [2.402, 9.753, 22.9], [9.408, 8.082, 24.031], [0.669, 5.645, 22.422], [0.645, 6.45, 20.457], [9.412, 2.758, 21.802], [9.629, 7.954, 12.88], [9.417, 4.656, 22.928], [4.034, 5.594, 18.729], [5.886, 7.99, 20.337], [7.659, 6.837, 24.158], [4.243, 9.11, 20.611], [7.696, 1.162, 21.607], [5.906, 1.69, 23.605], [9.43, 9.92, 19.191], [4.331, 1.581, 17.852], [0.521, 1.469, 17.887], [2.406, 9.92, 19.114], [5.939, 1.806, 19.837], [4.149, 0.354, 23.438], [7.65, 0.354, 23.449], [5.905, 8.09, 24.024], [2.446, 1.853, 19.838], [4.166, 3.745, 21.346], [9.817, 9.18, 14.657], [0.719, 6.566, 16.812], [4.16, 9.276, 24.741], [7.575, 6.398, 20.424], [9.409, 1.686, 23.621], [0.685, 0.448, 19.662], [9.374, 2.683, 17.768], [4.093, 0.549, 19.621], [4.169, 5.648, 22.421], [4.227, 6.415, 20.557], [2.408, 1.69, 23.603], [9.209, 1.757, 15.558], [2.397, 7.183, 22.224], [7.696, 5.58, 18.493], [4.166, 1.197, 21.608], [0.512, 3.964, 16.915], [9.341, 7.122, 18.572], [2.414, 2.756, 21.784], [5.919, 4.662, 22.918], [9.446, 4.515, 18.873], [0.648, 0.352, 23.448], [5.899, 7.182, 22.218], [4.158, 6.835, 24.161], [0.607, 3.652, 14.136], [0.654, 9.272, 24.749], [7.62, 1.565, 17.88], [7.706, 0.474, 19.646], [7.648, 9.275, 24.749], [0.678, 9.037, 20.698], [2.418, 4.66, 22.919], [0.659, 6.831, 24.167], [7.663, 3.728, 21.404], [7.674, 5.646, 22.42], [0.664, 3.738, 21.385], [9.331, 1.959, 19.786], [7.753, 4.004, 17.092], [5.907, 9.755, 22.889], [5.986, 2.796, 17.773], [7.581, 9.054, 20.627], [0.7, 5.635, 18.557], [9.409, 8.094, 20.328], [5.913, 2.75, 21.79], [2.404, 8.085, 24.029], [4.239, 4.328, 17.119], [5.993, 9.717, 18.693], [0.619, 1.192, 21.601], [9.411, 7.179, 22.223], [9.402, 9.749, 22.903], [2.439, 8.111, 20.295], [2.585, 7.031, 18.631], [4.418, 4.128, 15.192], [5.587, 7.158, 18.475], [2.378, 2.637, 17.545], [5.863, 2.984, 15.594], [0.819, 6.9, 13.892], [5.188, 8.954, 15.636], [1.233, 0.718, 15.125], [7.502, 4.544, 14.831], [0.597, 5.025, 15.269], [2.929, 5.985, 12.593], [2.341, 4.475, 18.901], [10.106, 0.586, 14.491], [6.316, 8.557, 17.086], [9.425, 7.708, 16.404], [5.555, 5.496, 14.706], [9.339, 5.719, 15.226], [5.626, 8.65, 13.039], [2.6, 1.742, 13.625], [8.312, 6.569, 12.849], [2.981, 2.77, 15.422], [5.969, 4.498, 18.952], [7.866, 9.346, 16.735], [2.623, 5.565, 15.082]]}, "run_times": ["melt and quench of 2 cells with the learned potential PET-MAD, 64 runs (168 atoms): 2,430 to 6,181 s each on 4 vCPUs (AMD EPYC, Intel Xeon).", "r²SCAN relaxation, 128 runs (168 atoms): 105 to 1,023 s each on 16 vCPUs (AMD EPYC, Intel Xeon).", "HSE06 single point, 4 runs (168 atoms): 433 to 1,474 s each on 16 vCPUs (AMD EPYC, Intel Xeon)."]}